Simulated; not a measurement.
{"formula": "Fr2KPuBr6", "space_group": "Fm-3m", "property": "band gap", "method": {"name": "HSE06, without phonons or spin–orbit coupling", "program": "dft", "known_error": "We have no test on such magnets, and in our tests on four magnetic dioxides of actinides HSE06 missed the measured gap by 0.3 eV on average."}, "notes": ["The least direct gap is taken within one spin.", "HSE06's band edges were sought on its k-mesh, at points where the ground state's bands lie at or near their edges, and where its own levels pointed to a narrower gap. So a place that symmetry doesn't fix is usually taken from those bands, and is only rough.", "Spin–orbit coupling, which is left out, splits a partly filled f shell, and may change this gap markedly.", "Coordinates of k are in the reciprocal axes of the conventional cell.", "The remaining notes are on the crystal's structure and ground state.", "Nearly all the compounds of Fr from which the hull is built are copies of like elements' compounds, so a missing competing phase is likelier than usual.", "A partly filled 5f shell has several states in r²SCAN, and a calculation can end in one that is up to 0.1 eV per atom above the lowest, with another gap and another ranking of the magnetic orders.", "r²SCAN puts the filled 5f levels of plutonium too high and the empty ones too low, so the real gap may be much wider than r²SCAN's, as it was by 1.5 to 2 eV in our tests of three dioxides.", "r²SCAN+rVV10 can choose the wrong magnetic order, or give one to a crystal that really has none."], "caution": "Some of these results are doubtful; see the notes after them.", "values": {"band_gap_eV": 3.54, "gap_type": "indirect", "valence_top_at": "Γ", "conduction_bottom_at": "near k = (0.5, 0.5, 0)", "least_direct_gap_eV": 3.61, "least_direct_gap_at": "Γ", "band_gap_with_spin_orbit_eV": null}, "structure": {"cell": {"a": 11.805}, "sites": [["Fr", "8c", 0.25, 0.25, 0.25], ["K", "4a", 0, 0, 0], ["Pu", "4b", 0.5, 0.5, 0.5], ["Br", "24e", 0.2593, 0, 0]], "relaxed_in": "r²SCAN+rVV10", "starting_structure": "a guess, made by putting other elements into another crystal's structure, with its cell estimated from like compounds, by learned potentials and a fit to DFT's volumes"}, "ground_state": {"method": "r²SCAN+rVV10", "program": "dft", "energy_above_hull_meV_per_atom": 12, "band_gap_eV": 1.13, "band_gap_with_spin_orbit_eV": 0.87, "magnetic_order": "ferromagnetic", "kind_of_order_is_decided_in_this_method": false}, "notes_on_the_results": {"notes": ["Both edges belong to the majority spin.", "HSE06's state is the lower of two that were found with the d or f orbitals filled differently, by 95 meV per atom.", "HSE06 with spin–orbit coupling isn't set up here for magnets. The change that the coupling makes in r²SCAN+rVV10 would leave a gap of 3.28 eV, but what it does to this partly filled shell there needn't hold in HSE06.", "The remaining notes are on the crystal's structure and ground state.", "The ground state's moments on plutonium are the spins alone, without the orbital moments that spin–orbit coupling brings. The real moments on plutonium, and their order, may be quite different, or they may vanish.", "The magnetic order is undecided, since the lowest states are too close to rank with confidence. The spins lie 8.3 Å or more apart and hardly couple, so they would be paramagnetic at all but the lowest temperatures.", "A distortion to a lower symmetry strains the crystal by up to 0.3%, which is averaged out in the structure that is given."]}, "run_times": {"this_property": ["HSE06 single point with band energies, 2 runs (10 atoms, 16 k-points, bands at 5 k-points, spin-polarised): 4.6 to 6.2 min each on 32 vCPUs (Intel Xeon).", "PBEsol+U single point, 2 runs (10 atoms, 2×2×2 k-mesh, spin-polarised): 13 to 19 s each on 4 vCPUs (Intel Xeon).", "PBEsol+U search for the lowest filling of the orbitals (10 atoms, 2×2×2 k-mesh, spin-polarised, light settings): 65 s on 4 vCPUs (Intel Xeon).", "Together these used 5.9 vCPU-hours."]}}